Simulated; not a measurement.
{"formula": "LiGaTe2", "space_group": "I-42d", "property": "relaxed structure and ground state", "method": {"name": "r²SCAN+D3", "program": "dft", "in_general": "The crystal is relaxed with density functional theory in a plane-wave PAW code, using r²SCAN+D3, with spin. That is r²SCAN, a meta-GGA functional, with the D3(BJ) correction for dispersion forces. DFT starts from a learned potential's guess (PET-MAD or PET-OMat) where that lies near the starting structure, and from the starting structure too where the guess goes far. A few collinear magnetic orders are tried wherever a moment survives, and the relaxation keeps the starting symmetry unless such an order lowers it. All this is at 0 K, for perfectly ordered crystals, without zero-point energy, spin–orbit coupling or a Hubbard U. D3 adds an attraction between pairs of atoms, whose strength goes by their elements and their numbers of neighbours. It is used with Becke–Johnson damping and without its three-body term. D4 has one, but its pair terms differ too, since they depend on charges and have other fitted numbers. In the binding between layers, chains or molecules, that difference outweighed the triples in about half of 38 crystals that we compared. For some elements the pairs' strength can change abruptly with the number of neighbours, which put steps of up to 75 meV per atom in the energies of their measured crystals as we scaled the cells. Such steps turned up with Cr, Mn, Fe, Co, Ni, Ge, Mo, Tc, Ru, Pd, In, Sn, W, Re, Tl and Pb, though seldom with some of them.", "caveats": ["Spin–orbit coupling, which is left out, may narrow this gap. In our tests on 257 tellurides, pooled over methods from PBE and r²SCAN to hybrids and G₀W₀, it took 0.2 eV off the gap in the median, and up to 0.6."]}, "structure": {"cell": {"a": 6.317, "c": 11.759}, "sites": [["Li", "4a", 0, 0, 0], ["Ga", "4b", 0, 0, 0.5], ["Te", "8d", 0.2647, 0.25, 0.125]], "relaxed_in": "r²SCAN+D3", "starting_structure": "a calculated one from the Materials Project", "before_relaxation": {"space_group": "I-42d", "cell": {"a": 6.357, "c": 11.859}, "sites": [["Li", "4a", 0, 0, 0], ["Ga", "4b", 0, 0, 0.5], ["Te", "8d", 0.2661, 0.25, 0.125]]}}, "values": {"volume_Å3_per_atom": 29.33, "density_g_per_cm3": 4.7, "formation_energy_eV_per_atom": -0.731, "band_gap_eV": 2.05, "least_direct_gap_eV": 2.27, "magnetic_order": "none"}, "notes_on_the_results": {"notes": ["Relaxed LiGaTe₂: space group I-42d, 8 atoms in the primitive cell, 29.33 Å³ per atom, 4.70 g/cm³", "Neighbours: Li has 4 Te at 2.73 Å [LiTe₄ tetrahedron, angles 107 to 115°]. Ga has 4 Te at 2.62 Å [GaTe₄ tetrahedron]. Te has 2 Ga at 2.62 Å and 2 Li at 2.73 Å.", "Formation energy: −0.731 eV per atom, from bcc Li (space group Im-3m), α-Ga (space group Cmce) and trigonal Te (space group P3_121).", "Magnetism: no moments survive from a start with parallel spins.", "Band gap (r²SCAN+D3): 2.05 eV, indirect, from Γ to the zone-boundary point k = (0, 0, 1). The least direct gap is 2.27 eV, at Γ. Spin–orbit coupling, which is left out, may narrow this gap. In our tests on 257 tellurides, pooled over methods from PBE and r²SCAN to hybrids and G₀W₀, it took 0.2 eV off the gap in the median, and up to 0.6. Here k is in the reciprocal axes of the conventional cell."]}, "run_times": {"this_calculation": ["r²SCAN+D3 single point, 2 runs (8 atoms): 8 s (200 k-points) and 9 s (36 k-points, spin-polarised) on 4 vCPUs (AMD EPYC).", "r²SCAN+D3 relaxation (8 atoms, 36 k-points, 6 steps): 12 s on 4 vCPUs (AMD EPYC).", "r²SCAN+D3 single point with band energies, 2 runs (8 atoms, 36 k-points): 8 s (bands at 23 k-points) and 10 s (bands at 49 k-points) on 4 vCPUs (AMD EPYC).", "s-dftd3, D3 dispersion energies at several volumes (8 atoms): 1 s on 4 vCPUs (Intel Xeon).", "Together these used 3.2 vCPU-minutes."]}}